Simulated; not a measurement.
{"formula": "Ba2SrBi2", "space_group": "Cmc2_1", "property": "large polarons", "method": {"name": "r²SCAN+rVV10, by Fröhlich's model and Feynman's solution of it, from the band masses, the Born charges and the vibrations at Γ, with the response to a field in r²SCAN", "program": "dft", "known_error": "In our tests on six simple semiconductors and halides, the electrons' coupling lay within 20% of the value that follows from measurements in five (listed by Devreese, arXiv:cond-mat/0004497) and was half of it in CuCl (whose measured phonon we took from memory), and holes, edges of d or f bands and compounds of Pb, Bi or Po weren't tested."}, "notes": ["Spin–orbit coupling is left out. Where an edge is made of the levels of Bi, other than s levels, it can change that carrier's mass severalfold, and the other values change with the mass.", "Masses are in electron masses, at the polar phonons' energy from each band edge, and α is the Fröhlich coupling. The model leaves out short-range forces, which can trap a carrier whatever its α.", "Here k is in the reciprocal vectors of the cell that is given.", "The remaining notes are on the crystal's structure and ground state.", "Without spin–orbit coupling, the gap in r²SCAN+rVV10 of a compound of Pb, Bi or Po can be far wider than the real one, as it is in PbTe and Bi₂Te₃.", "With spin–orbit coupling a gap in r²SCAN+rVV10 is usually too narrow, so it needn't be nearer the real one than the gap without."], "caution": "Some of these results are doubtful; see the notes after them.", "values": {"electron_frohlich_coupling": 1.17, "electron_polaron_binding_meV": 14, "electron_polaron_mass_m_e": 0.42, "hole_frohlich_coupling": null, "hole_polaron_binding_meV": null, "hole_polaron_mass_m_e": null, "mean_longitudinal_polar_phonon_meV": 12}, "structure": {"cell": {"a": 5.279, "b": 19.91, "c": 8.606}, "sites": [["Ba", "4a", 0, 0.0363, 0], ["Ba", "4a", 0, 0.2001, 0.3322], ["Sr", "4a", 0, 0.4014, 0.1591], ["Bi", "4a", 0, 0.1819, 0.7616], ["Bi", "4a", 0, 0.4365, 0.7822]], "relaxed_in": "r²SCAN+rVV10", "starting_structure": "a calculated one from the Alexandria database"}, "ground_state": {"method": "r²SCAN+rVV10", "program": "dft", "energy_above_hull_meV_per_atom": 34, "magnetic_order": "none"}, "notes_on_the_results": {"notes": ["ε∞ is 8.63 and ε₀ is 16.8, and 1/ε∞ − 1/ε₀, as a mean over directions, is 0.0563. The longitudinal polar modes that screen most lie between 6 and 17 meV.", "Electrons, at the zone-boundary point k = (0, 1, 0): the conductivity mass is 0.33, and α uses ⟨√m⟩² = 0.36. Summed over the polar modes, α is 1.17, and with a mean phonon of 12 meV the length √(ħ/2mω) is 30.0 Å. The polaron is bound by 13.9 meV, and its mass is 0.42. With the band's anisotropy, the coupling is taken to add to the polaron's mass as α = 1.33 would in a round band. By direction and band, the masses run from about 0.18 to 0.64 or more, so one mass stands for them only roughly.", "Holes, at Γ: the conductivity mass is 0.48, and α uses ⟨√m⟩² = 0.55. Summed over the polar modes, α is 1.41, and with a mean phonon of 12 meV the length √(ħ/2mω) is 24.2 Å. The polaron is bound by 17.1 meV, and its mass is 0.66. With the band's anisotropy, the coupling is taken to add to the polaron's mass as α = 1.74 would in a round band. By direction and band, the masses run from about 0.24 to 1.2 or more, so one mass stands for them only roughly. None of these numbers for the holes counts as a value, since in r²SCAN+rVV10 another valley at the zone-boundary point k = (0, 1, 0), or a flat stretch of the band, lies within 0.05 eV of their edge, and the model leaves that out.", "With so narrow a calculated gap, ε∞ and a light band's mass can be far off, and the polarons' values with them."]}, "run_times": {"this_property": ["r²SCAN+rVV10 finite-difference Γ-point phonons with their ground state (10 atoms, 48 k-points): 1.7 min on 16 vCPUs (AMD EPYC).", "r²SCAN DFPT permittivity and Born charges with their ground state (10 atoms, 48 k-points, 162-point k-mesh for the density and further k-points of its own for the field's response): 2.2 min on 16 vCPUs (AMD EPYC).", "r²SCAN+rVV10 single point with band energies, 2 runs (10 atoms, 24 k-points, bands at 56 k-points): 14 to 19 s each on 16 vCPUs (AMD EPYC).", "r²SCAN+rVV10 single point with band energies, 2 runs (10 atoms, 24 k-points, bands at 4 k-points): 18 s each on 4 vCPUs (AMD EPYC).", "Together these used 75 vCPU-minutes."]}}